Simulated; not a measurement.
{"formula": "Fe2NiCuN", "space_group": "P4/mmm", "property": "magnetocrystalline anisotropy and orbital moments", "method": {"name": "r²SCAN with spin–orbit coupling, in the projected form, by second variation, summed by tetrahedra, without the spins' canting", "program": "dft", "known_error": "On 20 ferromagnetic metals in our tests, given their measured structures and orders, it had the measured easy direction for 16 and the anisotropy constant within a factor of two for 10, but another order can reverse its sign. r²SCAN has no unique form for spins that can tilt. On 60 random magnets with small cells, in the DFT code but with smearing, older PAW data and coarser k-meshes, the spin–orbit part in its multicollinear form, which we trust less, differed from the projected form's by a median of 21%, and had the other sign for 6."}, "notes": ["The anisotropy field is 2K/M, the magnetic hardness is √(K/μ₀M²), and the bound on the energy product is for a coercivity as large as that field.", "The anisotropy is for 0 K, and includes the dipolar energy. We haven't tested the orbital moments against measurements.", "The remaining notes are on the crystal's structure and ground state.", "r²SCAN can give a metal moments that are too large, or that the real one lacks, and can choose the wrong order."], "caution": "The crystal's structure or ground state is in some doubt; see the notes after the results.", "structure": {"cell": {"a": 3.778, "c": 3.75}, "sites": [["Fe", "2e", 0, 0.5, 0.5], ["Ni", "1a", 0, 0, 0], ["Cu", "1c", 0.5, 0.5, 0], ["N", "1b", 0, 0, 0.5]], "relaxed_in": "r²SCAN", "starting_structure": "a calculated one from the Alexandria database"}, "values": {"anisotropy_constant_MJ_per_m3": 1.84, "anisotropy_energy_meV_per_magnetic_atom": 0.31, "easy_axis": "c", "hard_axis": "[1 −1 0]", "direction_is_clear_of_the_k_point_error": true, "anisotropy_field_T": 3.6, "magnetic_hardness_parameter": 1.2, "bound_on_the_energy_product_kJ_per_m3": 320, "spin_magnetisation_T": 1.27, "orbital_moments_μB": {"spins along c": {"Fe": 0.057, "Ni": 0.038, "Cu": 0.005, "N": 0.003}, "spins along [110]": {"Fe": 0.046, "Ni": 0.011, "Cu": 0.011, "N": 0.002}}}, "ground_state": {"method": "r²SCAN", "program": "dft", "energy_above_hull_meV_per_atom": 76, "magnetic_order": "ferromagnetic", "kind_of_order_is_decided_in_this_method": false}, "notes_on_the_results": {"notes": ["Spin–orbit coupling is added to the collinear state by second variation. In r²SCAN the spin moments within atomic spheres are Fe 2.57, Ni 0.32, Cu 0.06, N 0.05 μB. The magnetic atoms are taken to be those of Fe.", "The easiest direction is c. Spins along [110] cost 0.307 meV per magnetic atom more, and along [1 −1 0], the hardest, 0.401. The barrier between the first two is K = 1.84 MJ/m³, to within about 0.02 from the k-points and how they are summed. The order has less symmetry than the crystal, and these directions are for one of its domains.", "In meV per magnetic atom, the energy along [110] less that along c is made of +0.353 from spin–orbit coupling in second variation with smearing, −0.002 from removing the smearing and −0.044 from the dipolar fields between the atoms (without a sample's shape). Half the change in each element's spin–orbit energy is Fe +0.437, Ni −0.090, Cu +0.005, N +0.001. That splits what two elements cause together equally between them, and would add up to the first part if second order were exact.", "Orbital moments are means over a site's atoms, projected on orthogonalised (Löwdin) atomic orbitals, in second variation, and positive where parallel to the atom's spin.", "The dipolar part is summed over the spin density of the run without spin–orbit coupling. It leaves out each atom's field on itself, taking an atom to be all the points that lie nearest to it. With touching spheres as the atoms, it would be −0.037 meV per magnetic atom, in place of −0.044.", "In its projected form, r²SCAN sees the spin density only along the direction that is being tested, so a tilt of the spins away from that direction has no exchange field. Symmetry lets the spins cant when they lie along some of these directions. The projected form leaves out the energy of that canting, which can exceed the whole anisotropy, and reverse its sign.", "The finest k-mesh has 3,456 points. The directions' energies are summed on it by tetrahedra, which have no smearing but converge more slowly with the k-mesh. The density, the spin and orbital moments and the elements' shares have a Gaussian smearing of 0.1 eV. The PAW data and the cutoff, of 561 eV, are the defaults of the DFT code.", "The remaining notes are on the crystal's structure and ground state.", "The magnetic order is undecided, since the lowest states are too close to rank with confidence.", "A distortion to a lower symmetry strains the crystal by up to 2.8%, which is averaged out in the structure that is given."]}, "run_times": {"this_property": ["r²SCAN single point (10 atoms, 432 k-points, spin-polarised): 50 s on 4 vCPUs (Intel Xeon).", "NumPy and SciPy, dipolar sum over the spin density: 6 s on 4 vCPUs (Intel Xeon).", "r²SCAN single point with force-theorem magnetic anisotropy, continued from the converged state (10 atoms, 432 k-points, 3,456-point k-mesh for the non-self-consistent bands, spin-polarised): 9.7 min on 4 vCPUs (Intel Xeon).", "Together these used 42 vCPU-minutes."]}}